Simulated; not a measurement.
{"formula": "RbK2BiSe3", "space_group": "P2_13", "property": "band gap under pressure", "method": {"name": "r²SCAN+rVV10, from cells of slightly less and more volume with the shape and atoms relaxed, at 0 K", "program": "dft", "known_error": "In our tests of r²SCAN on nine mostly stiff crystals without moments, the gap's dE/d ln V was on average 1.0 eV from the measured one and its dE/dP 7 meV per GPa, though a soft crystal's error per GPa can be many times that."}, "notes": ["The slopes leave out spin–orbit coupling, which can change them.", "The remaining notes are on the crystal's structure and ground state.", "Without spin–orbit coupling, the gap in r²SCAN+rVV10 of a compound of Pb, Bi or Po can be far wider than the real one, as it is in PbTe and Bi₂Te₃.", "With spin–orbit coupling a gap in r²SCAN+rVV10 is usually too narrow, so it needn't be nearer the real one than the gap without."], "caution": "Some of these results are doubtful; see the notes after them.", "values": {"gap_slope_with_pressure_meV_per_GPa": 12.8, "gap_slope_with_log_volume_eV": -0.21, "least_direct_gap_slope_with_log_volume_eV": -0.24, "hydrostatic_bulk_modulus_GPa": 16.8}, "structure": {"cell": {"a": 9.823}, "sites": [["Rb", "4a", 0.0712, 0.0712, 0.0712], ["K", "4a", 0.3144, 0.3144, 0.3144], ["K", "4a", 0.8207, 0.8207, 0.8207], ["Bi", "4a", 0.5348, 0.5348, 0.5348], ["Se", "12b", 0.0021, 0.2253, 0.3935]], "relaxed_in": "r²SCAN+rVV10", "starting_structure": "a calculated one from the Materials Project"}, "ground_state": {"method": "r²SCAN+rVV10", "program": "dft", "energy_above_hull_meV_per_atom": 0, "band_gap_eV": 2.5, "band_gap_with_spin_orbit_eV": 2.13, "magnetic_order": "none"}, "notes_on_the_results": {"notes": ["With 2% less and more volume (steps of 0.02 in ln V), and the shape and atoms relaxed, the pressure changes by +0.35 and −0.32 GPa, which is a bulk modulus of 16.8 GPa.", "The r²SCAN+rVV10 gap changes by +4 meV when squeezed and by −5 meV when stretched, so dE/d ln V is −0.21 eV and dE/dP is 12.8 meV per GPa.", "The least direct gap changes by +4 meV when squeezed and by −5 meV when stretched, so its dE/d ln V is −0.24 eV and its dE/dP is 14.1 meV per GPa.", "A slope of under 1 eV in the volume is within the method's error, so even its sign is unsure.", "The remaining notes are on the crystal's structure and ground state.", "The ground state's band edges weren't searched for again with spin–orbit coupling, so its gap with that may be too wide."]}, "run_times": {"this_property": ["r²SCAN+rVV10 relaxation in a fixed cell, 3 runs (28 atoms, 54 k-points): from 22 s (1 step) to 69 s (5 steps) on 16 vCPUs, summing to 2.5 min.", "r²SCAN+rVV10 single point with band energies, 3 runs (28 atoms, 3×3×3 k-mesh, bands at 28 k-points): 49 to 66 s each on 16 vCPUs, summing to 2.8 min.", "Together these used 84 vCPU-minutes."]}}